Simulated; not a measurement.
{"formula": "C6H20Cl4N4", "space_group": "C2/m", "property": "Bader charges", "method": {"name": "r²SCAN+rVV10, with Bader's analysis of the density", "program": "our DFT code", "known_error": "In our tests on over 100 crystals, our DFT code's and VASP's mean charges of an element differed by 0.01 e in the median, and by about 0.3 e at most, in perchlorates, where our DFT code's match a calculation with all the electrons."}, "notes": ["Sites are numbered by element in the order of the structure's list, and are given only where an element's atoms differ by 0.05 e or more.", "A Bader charge is not an oxidation state: in a salt it's usually smaller, and in an alloy it also counts how the atoms share the space.", "Our own script averages the atoms' charges, and gives any maximum of the density on a bond between two like atoms of a non-metal or metalloid to those atoms.", "The remaining notes are on the crystal's structure and ground state.", "In a crystal of molecules, the gap in r²SCAN+rVV10 was typically 35 to 45% narrower than by G₀W₀ in our tests."], "structure": {"cell": {"a": 11.597, "b": 8.047, "c": 6.709, "beta": 101.55}, "sites": [["C", "4g", 0, 0.0835, 0], ["C", "8j", 0.1071, 0.1855, 0.085], ["H", "8j", 0.0255, 0.3276, 0.289], ["H", "8j", 0.1099, 0.1685, 0.4008], ["H", "8j", 0.1145, 0.2904, 0.9846], ["H", "8j", 0.1722, 0.3392, 0.3308], ["H", "8j", 0.189, 0.1161, 0.1057], ["N", "8j", 0.1016, 0.2588, 0.2886], ["Cl", "4i", 0.1726, 0, 0.6513], ["Cl", "4i", 0.385, 0, 0.2887]], "relaxed_in": "r²SCAN+rVV10", "starting_structure": "a measured one from the Crystallography Open Database"}, "values": {"mean_charges_e": {"C": 0.17, "H": 0.33, "N": -1.13, "Cl": -0.76}, "charges_of_unlike_sites_e": {"C1": 0.0, "C2": 0.25, "H1": 0.49, "H2": 0.48, "H3": 0.09, "H4": 0.48, "H5": 0.1}, "mean_basin_volumes_Å3": {"C": 8.3, "H": 3.7, "N": 13.2, "Cl": 32.6}}, "ground_state": {"method": "r²SCAN+rVV10", "program": "our DFT code", "energy_above_hull_meV_per_atom": 119, "magnetic_order": "none"}, "run_times": {"this_property": ["Our DFT code, r²SCAN+rVV10 single point with Bader charges (34 atoms, 144 k-points): 14 s on 16 vCPUs (AMD EPYC)."]}}